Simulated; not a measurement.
{"material": "amorphous Si₀.₆B₀.₄O₁.₈ on GaN", "family": "amorphous insulators on GaN and silicon carbide", "design": {"channel": "GaN", "host": "Si", "guest": "B", "share": 0.4, "nitrogen": 0}, "what": "one cell of amorphous Si₀.₆B₀.₄O₁.₈", "formula": "B18O81Si27", "method": "Quenched from the melt with the learned potential PET-MAD, which also gave the vibrations, and relaxed with its cell in r²SCAN (our DFT code). The gap with vibrations is from one snapshot, so its difference from the gap at rest is noisy. A gap is at Γ. It passes over one filled level for every 20 anions, and up to as many empty ones that are spread over fewer than ten atoms. The optical permittivity is from r²SCAN in VASP.", "check_against_measurements": {"summary": "Barriers for holes were compared with 18 photoemission values from three groups, mostly of simple oxides on GaN. A change of insulator within one group's values was 0.63 eV off, against 1.03 eV for predicting no change, but among the metal oxides alone it was hardly better than predicting no change. Barriers for electrons failed the same check (1.6 eV off, no better than no change), and oxynitrides, the interface's own dipole and the other properties are unchecked.", "properties": {"barrier for holes": {"bar": "missed, with an error in a change of 0.63 eV, where 0.5 was allowed and predicting no change gives 1.03", "least_change_taken_as_resolved": "0.65 eV"}}, "failed": {"barrier for electrons": "an error in a change of 1.63 eV, against a bar of 0.50 and 1.60 for predicting no change"}}, "known_limit": "Against 12 measured cases on GaN and SiC, ten of this method's conduction edges were within about 0.8 eV, as often high as low. MgO's was about 3 eV too low, and that of an oxide of Al and Ti 1.5 eV too high. So a change in the barrier for electrons between insulators was no better than predicting none.", "caveats": ["By our own rule, a cell is partly crystallised if its cations' strongest Bragg peak is over half a perfect crystal's. Glassy ones have 0.15 to 0.4 of it, and some lie between.", "The hybrid's gaps of these glasses can miss those of real films by about 2 eV either way. Silica's is 9.9 eV against a measured 8.9 (Afanas'ev and Stesmans, 2000), and MgO's barriers on GaN are 2.3 eV for holes and 0.1 for electrons, against a measured 1.2 and 2.8 (Supardan and colleagues, 2019)."], "quench_ps": 13.8, "partly_crystallised": false, "density_g_cm3": 2.037, "optical_permittivity_zz": 2.109, "gap_ev": {"r2scan": 5.924, "hse06": 7.039, "dielectric_dependent_pbe0": 10.115, "dielectric_dependent_pbe0_with_vibrations": 9.915}, "cations": {"B": {"anions_around": 3.056, "median_bond_angstrom": 1.368}, "Si": {"anions_around": 4.0, "median_bond_angstrom": 1.619}}, "largest_force_left_ev_angstrom": 0.063, "structure_from_learned_potential": {"lattice_angstrom": [[12.241, 0.0, 0.0], [0.0, 12.241, 0.0], [0.0, 0.0, 12.241]], "sites_fractional": [["O", 0.2979, 0.0495, 0.6675], ["O", 0.5505, 0.2275, 0.3502], ["O", 0.8285, 0.2383, 0.889], ["O", 0.3646, 0.7428, 0.803], ["O", 0.0221, 0.6161, 0.9603], ["O", 0.6245, 0.4081, 0.4339], ["O", 0.0469, 0.8167, 0.3294], ["Si", 0.105, 0.8252, 0.2131], ["O", 0.6755, 0.9686, 0.916], ["O", 0.8045, 0.2312, 0.082], ["O", 0.7229, 0.5915, 0.4264], ["O", 0.4482, 0.22, 0.1539], ["O", 0.2862, 0.6865, 0.442], ["O", 0.3981, 0.2941, 0.7664], ["Si", 0.9477, 0.9799, 0.5806], ["O", 0.353, 0.5372, 0.5632], ["Si", 0.7631, 0.8025, 0.3221], ["Si", 0.5411, 0.8109, 0.6184], ["O", 0.3042, 0.5451, 0.0114], ["Si", 0.0712, 0.6429, 0.8395], ["O", 0.0756, 0.5666, 0.3414], ["Si", 0.4311, 0.577, 0.0161], ["Si", 0.5575, 0.5168, 0.7999], ["B", 0.6249, 0.9104, 0.44], ["Si", 0.6622, 0.29, 0.3888], ["O", 0.8547, 0.2621, 0.6658], ["B", 0.4692, 0.3285, 0.8463], ["O", 0.1407, 0.4151, 0.9526], ["O", 0.7412, 0.2989, 0.2805], ["B", 0.2954, 0.295, 0.7201], ["B", 0.0256, 0.5879, 0.4389], ["B", 0.2808, 0.1309, 0.591], ["O", 0.3041, 0.1642, 0.9954], ["O", 0.0152, 0.3721, 0.2854], ["Si", 0.2195, 0.4513, 0.0514], ["O", 0.0695, 0.5247, 0.7777], ["B", 0.2552, 0.0428, 0.7692], ["O", 0.7884, 0.8821, 0.069], ["O", 0.4507, 0.7393, 0.5585], ["O", 0.3097, 0.9664, 0.0728], ["Si", 0.8485, 0.2089, 0.5431], ["O", 0.1547, 0.4884, 0.1593], ["B", 0.2702, 0.6778, 0.7607], ["O", 0.7307, 0.2302, 0.4855], ["Si", 0.1895, 0.7136, 0.5329], ["O", 0.488, 0.8389, 0.915], ["B", 0.7965, 0.7776, 0.1069], ["O", 0.24, 0.8321, 0.2263], ["O", 0.9448, 0.2568, 0.463], ["O", 0.7481, 0.7478, 0.2028], ["Si", 0.8924, 0.8075, 0.7623], ["Si", 0.4484, 0.2719, 0.2776], ["O", 0.0529, 0.7363, 0.1334], ["B", 0.8293, 0.6254, 0.4239], ["B", 0.5211, 0.4769, 0.2059], ["O", 0.5493, 0.8699, 0.081], ["O", 0.9664, 0.119, 0.7813], ["O", 0.0017, 0.7382, 0.7786], ["O", 0.2908, 0.3487, 0.0927], ["Si", 0.1084, 0.4074, 0.8238], ["O", 0.2652, 0.053, 0.2719], ["O", 0.9549, 0.5459, 0.1599], ["B", 0.058, 0.8619, 0.4312], ["Si", 0.0484, 0.4902, 0.2373], ["O", 0.5003, 0.5931, 0.4164], ["O", 0.2318, 0.72, 0.6556], ["O", 0.8494, 0.0701, 0.9853], ["O", 0.1215, 0.1959, 0.3519], ["Si", 0.2449, 0.1497, 0.3619], ["B", 0.7287, 0.0096, 0.3072], ["O", 0.4941, 0.5005, 0.1014], ["O", 0.4404, 0.7036, 0.0601], ["O", 0.8613, 0.0776, 0.559], ["O", 0.3102, 0.5653, 0.7512], ["O", 0.2789, 0.2374, 0.6245], ["Si", 0.5606, 0.947, 0.9702], ["O", 0.5621, 0.386, 0.8202], ["O", 0.9152, 0.5616, 0.4528], ["B", 0.06, 0.0769, 0.7392], ["O", 0.982, 0.9374, 0.461], ["Si", 0.2361, 0.9599, 0.1831], ["O", 0.1031, 0.9512, 0.1603], ["O", 0.0838, 0.6315, 0.5215], ["Si", 0.803, 0.9512, 0.9574], ["O", 0.8499, 0.7309, 0.3911], ["O", 0.4809, 0.0491, 0.9701], ["O", 0.4984, 0.5731, 0.9042], ["Si", 0.802, 0.2022, 0.2118], ["O", 0.7983, 0.7167, 0.7603], ["Si", 0.9114, 0.2394, 0.7846], ["O", 0.1388, 0.833, 0.5007], ["O", 0.8041, 0.9271, 0.3024], ["B", 0.7007, 0.6746, 0.7324], ["O", 0.4549, 0.3078, 0.9546], ["O", 0.6733, 0.5775, 0.7816], ["Si", 0.3768, 0.2611, 0.0496], ["O", 0.155, 0.0852, 0.7967], ["O", 0.8948, 0.882, 0.6528], ["O", 0.6086, 0.527, 0.2528], ["O", 0.8719, 0.8895, 0.8654], ["O", 0.8549, 0.7032, 0.0494], ["O", 0.2665, 0.1031, 0.4841], ["O", 0.924, 0.1842, 0.2602], ["O", 0.6363, 0.7294, 0.66], ["Si", 0.972, 0.648, 0.0762], ["B", 0.4387, 0.816, 0.8055], ["O", 0.3138, 0.9967, 0.8534], ["Si", 0.6134, 0.5309, 0.3863], ["B", 0.4866, 0.794, 0.027], ["O", 0.2117, 0.3538, 0.7611], ["B", 0.3811, 0.5424, 0.6711], ["O", 0.4912, 0.5325, 0.6885], ["O", 0.4934, 0.8717, 0.727], ["O", 0.5804, 0.9115, 0.5412], ["Si", 0.0025, 0.2531, 0.3422], ["O", 0.7317, 0.0924, 0.2338], ["O", 0.0048, 0.3277, 0.8086], ["O", 0.6478, 0.0058, 0.3856], ["O", 0.058, 0.0236, 0.6419], ["Si", 0.3463, 0.043, 0.9723], ["B", 0.8273, 0.1803, 0.9848], ["O", 0.3336, 0.2442, 0.3361], ["O", 0.6498, 0.812, 0.3912], ["Si", 0.4, 0.6376, 0.4901], ["O", 0.4602, 0.403, 0.2641], ["O", 0.1924, 0.6867, 0.847]]}, "structure_after_r2scan": {"lattice_angstrom": [[12.126, 0.028, -0.025], [0.028, 12.654, 0.086], [-0.025, 0.086, 11.946]], "sites_fractional": [["O", 0.3076, 0.0597, 0.6654], ["O", 0.5448, 0.2337, 0.3612], ["O", 0.8292, 0.2353, 0.889], ["O", 0.3487, 0.7508, 0.817], ["O", 0.0132, 0.6115, 0.9554], ["O", 0.6314, 0.4093, 0.4385], ["O", 0.0313, 0.8202, 0.3229], ["Si", 0.101, 0.8244, 0.2087], ["O", 0.6849, 0.9463, 0.9257], ["O", 0.7887, 0.2253, 0.0808], ["O", 0.7215, 0.5941, 0.4225], ["O", 0.4636, 0.2266, 0.1498], ["O", 0.2858, 0.6844, 0.4319], ["O", 0.3974, 0.3229, 0.7549], ["Si", 0.9445, 0.9784, 0.5863], ["O", 0.3445, 0.541, 0.5653], ["Si", 0.7602, 0.81, 0.338], ["Si", 0.5431, 0.7978, 0.6124], ["O", 0.3068, 0.5465, 0.0136], ["Si", 0.055, 0.6389, 0.8293], ["O", 0.0859, 0.5531, 0.3433], ["Si", 0.4354, 0.575, 0.0181], ["Si", 0.5624, 0.528, 0.7971], ["B", 0.6069, 0.91, 0.4385], ["Si", 0.6598, 0.2919, 0.3946], ["O", 0.8565, 0.2599, 0.6665], ["B", 0.4768, 0.3383, 0.8346], ["O", 0.1471, 0.4217, 0.9412], ["O", 0.7353, 0.2961, 0.2813], ["B", 0.2956, 0.3083, 0.7064], ["B", 0.0283, 0.5894, 0.4333], ["B", 0.2864, 0.1379, 0.5869], ["O", 0.3218, 0.1574, 0.9965], ["O", 0.009, 0.3706, 0.283], ["Si", 0.2268, 0.4477, 0.0444], ["O", 0.0608, 0.5254, 0.7664], ["B", 0.2666, 0.0457, 0.7695], ["O", 0.8125, 0.8863, 0.0864], ["O", 0.449, 0.7318, 0.5533], ["O", 0.3096, 0.9635, 0.0735], ["Si", 0.8485, 0.2056, 0.5446], ["O", 0.1595, 0.4702, 0.1574], ["B", 0.2619, 0.6851, 0.761], ["O", 0.7274, 0.227, 0.4906], ["Si", 0.1902, 0.7177, 0.524], ["O", 0.4905, 0.8265, 0.9271], ["B", 0.8101, 0.7826, 0.1199], ["O", 0.2349, 0.8374, 0.2339], ["O", 0.943, 0.2539, 0.4618], ["O", 0.7626, 0.753, 0.218], ["Si", 0.8799, 0.8141, 0.7711], ["Si", 0.4489, 0.274, 0.2756], ["O", 0.061, 0.7304, 0.1303], ["B", 0.8262, 0.6327, 0.4289], ["B", 0.5231, 0.4698, 0.2032], ["O", 0.5601, 0.852, 0.095], ["O", 0.9775, 0.1272, 0.7864], ["O", 0.9708, 0.7219, 0.7676], ["O", 0.3033, 0.3459, 0.0706], ["Si", 0.1064, 0.4126, 0.8124], ["O", 0.2544, 0.0535, 0.2663], ["O", 0.9611, 0.5466, 0.1608], ["B", 0.052, 0.8623, 0.427], ["Si", 0.0525, 0.483, 0.2362], ["O", 0.4986, 0.5837, 0.4156], ["O", 0.2349, 0.7255, 0.6488], ["O", 0.8453, 0.0703, 0.9872], ["O", 0.1182, 0.1979, 0.3458], ["Si", 0.2414, 0.1506, 0.3538], ["B", 0.7173, 0.0108, 0.3157], ["O", 0.4985, 0.4885, 0.0939], ["O", 0.4487, 0.6921, 0.0748], ["O", 0.8642, 0.0788, 0.5615], ["O", 0.3067, 0.5769, 0.7572], ["O", 0.2848, 0.2413, 0.6173], ["Si", 0.5688, 0.9283, 0.9812], ["O", 0.5673, 0.4013, 0.8148], ["O", 0.9159, 0.569, 0.4401], ["B", 0.0657, 0.0745, 0.7459], ["O", 0.9795, 0.9351, 0.4657], ["Si", 0.2296, 0.9587, 0.1814], ["O", 0.0977, 0.9444, 0.1489], ["O", 0.0816, 0.6411, 0.5153], ["Si", 0.8149, 0.9494, 0.968], ["O", 0.8393, 0.7409, 0.4207], ["O", 0.494, 0.0312, 0.9843], ["O", 0.5021, 0.582, 0.9029], ["Si", 0.7933, 0.1998, 0.2137], ["O", 0.7634, 0.755, 0.7883], ["Si", 0.9164, 0.2407, 0.7867], ["O", 0.1419, 0.8339, 0.4877], ["O", 0.796, 0.9327, 0.3208], ["B", 0.6972, 0.6872, 0.7325], ["O", 0.4721, 0.2928, 0.9383], ["O", 0.6782, 0.5887, 0.7786], ["Si", 0.3921, 0.258, 0.0389], ["O", 0.1645, 0.0816, 0.8001], ["O", 0.8821, 0.8871, 0.6584], ["O", 0.6101, 0.5202, 0.2501], ["O", 0.8922, 0.8938, 0.8768], ["O", 0.8575, 0.7071, 0.0559], ["O", 0.2676, 0.1082, 0.4794], ["O", 0.9198, 0.1866, 0.2553], ["O", 0.6488, 0.721, 0.6344], ["Si", 0.974, 0.6472, 0.076], ["B", 0.4395, 0.8017, 0.815], ["O", 0.3307, 0.9993, 0.8517], ["Si", 0.6153, 0.5277, 0.3864], ["B", 0.4947, 0.7803, 0.0411], ["O", 0.2051, 0.3631, 0.7387], ["B", 0.3764, 0.553, 0.6746], ["O", 0.4891, 0.5488, 0.6876], ["O", 0.5067, 0.8399, 0.735], ["O", 0.5649, 0.9071, 0.5431], ["Si", 0.9986, 0.2535, 0.3378], ["O", 0.7263, 0.0931, 0.2425], ["O", 0.004, 0.3321, 0.809], ["O", 0.6265, 0.0039, 0.384], ["O", 0.0556, 0.0131, 0.6539], ["Si", 0.3588, 0.0381, 0.9764], ["B", 0.821, 0.1766, 0.9851], ["O", 0.3291, 0.2415, 0.3215], ["O", 0.6364, 0.8159, 0.3896], ["Si", 0.3977, 0.6332, 0.4856], ["O", 0.4592, 0.4013, 0.2647], ["O", 0.1721, 0.6919, 0.8367]]}, "run_times": ["r²SCAN and HSE06 on the channel's crystal in our DFT code (4 atoms): 11 s on 16 vCPUs (Intel Xeon).", "melt, quench and vibrations of the glass with PET-MAD, 6 runs (126 atoms): 2,717 to 3,313 s each on 4 vCPUs (AMD EPYC).", "r²SCAN relaxation of the glass in our DFT code, 6 runs (126 atoms): 132 to 753 s each on 16 vCPUs (AMD EPYC, Intel Xeon).", "levels of the glass in our DFT code, once with HSE06 and twice with dielectric-dependent PBE0, 6 runs (126 atoms): 256 to 640 s each on 16 vCPUs (AMD EPYC, Intel Xeon).", "melt and quench of the insulator on the channel with PET-MAD, 10 runs (303 atoms): 799 to 2,002 s each on 16 vCPUs (AMD EPYC, Intel Xeon).", "r²SCAN relaxation of the stack in our DFT code, 10 runs (393 atoms): 283 to 807 s each on 16 vCPUs (AMD EPYC)."]}